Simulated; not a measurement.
{"step": "CH3C(N)(O)N* → CH3C(O)N* + N*", "face": "Cu(111)", "about": "Part of a network of reactions for the thermal atomic layer deposition of Cu on itself. The slab was cut from the crystal at rev-vdW-DF2's lattice (a = 3.608 Å), and is 6.2 Å thick, with its lowest 50% of atoms held. In rev-vdW-DF2's tests of this slab with Cl, CO and an adatom, a finer k-mesh than the energies' moved an energy of adsorption by up to 0.02 eV (1.4%), a wider cell (where the site was the same) by 0.03 eV (2.2%), and more held layers by 0.04 eV (3.0%), where the percentages are of those energies' mean size.", "method": "Plane-wave PAW DFT in our DFT code. rev-vdW-DF2 made the structures and vibrations, from starts that learned potentials proposed, and r²SCAN+rVV10, optB88-vdW and RPBE are single points on those structures. optB88-vdW is close kin to rev-vdW-DF2, so their agreement shows little, and RPBE has no dispersion, so it binds large fragments too weakly. A star marks what is adsorbed. Each fragment is alone in its cell on a clean face, where a film that grows is crowded and rough. Energies are electronic, with no zero-point energy unless they say so. The slab is Cu64, with its lowest 32 atoms held, in a cell of 0.90 nm² by 22.5 Å, with a dipole correction. Its k-mesh is 2×2 shifted for structures and 4×4 shifted for energies, which are extrapolated from a Gaussian smearing of 0.2 eV. Each energy had a search for lower electronic states. rev-vdW-DF2's also tested for a magnet, and the other methods have spin only where it found one. Wavenumbers are with the slab held still, so by the reduced mass the stretch of a bond to one of its atoms is too low, by up to about half where that atom is much the lighter. Reactants and products are each at their lowest found, and apart, from runs that aren't among those timed here. Atoms count as bonded within 1.22 times the sum of their covalent radii plus 0.1 Å, and hollows of different stacking aren't told apart.", "search": "The learned potential PET-MAD began 18 scans and 40 guesses with the bonds half made, and refined the lowest, which it also tried at 24 other places. Another learned potential climbed from 32 copies of the lowest tops. DFT tried 4 of the lowest paths, and a lower one may exist. Moves between sites and conformers are taken to be faster than the step. One calculator jumped between all these structures, which is the likely cause of any warning on its trajectory's energy.", "known_errors": ["Against 15 barriers of small molecules on Ru, Rh, Ir and NiAl, derived from measurements (three are those of functionals that match molecular beams, one of them RPBE), the mean absolute error was 0.41 eV (46% of the mean size) in rev-vdW-DF2, 0.50 (55%) in r²SCAN+rVV10, 0.35 (39%) in optB88-vdW and 0.16 (18%) in RPBE. On average rev-vdW-DF2 put the 7 from the gas 0.56 eV (77%) too low, the 5 splittings on the surface 0.29 eV (31%) too low and the 3 recombinations 0.28 eV (22%) too high. In rev-vdW-DF2, 29 differences between them of over 0.2 eV (0.87 on average) were 58% off, and 86% had the right sign. So rev-vdW-DF2 missed our pass mark (0.2 eV and 25%, with differences under 50% off and 85% right in sign). RPBE met it. Trends between faces are barely tested. No measured case had a halogen, a precursor or a large ligand, or was on Mo or a silicide.", "A random 162 steps were searched again on PET-MAD alone, about three times as hard and from another seed. In rev-vdW-DF2 its top was over 0.1 eV lower (about 14% of a typical barrier) in 24, and that much higher in 11. Only 10 of the lower ones were converged saddles that lead to the products, and those were at most 0.5 eV lower.", "As a test of the program alone, VASP made r²SCAN+rVV10 single points on the same structures for 1099 steps of smaller fragments without spin. Its barriers differed from our DFT code's by a mean 0.004 eV (0.6% of their mean size), and by at most 0.03."], "outcome": "The top is a saddle that was converged on DFT's forces, with a negative curvature along its mode. DFT relaxations from its two sides gave the structures before and after it. Those could stop at 0.05 eV/Å, so either may be a shelf and no true minimum.", "top_above_the_reactants_eV": {"rev-vdW-DF2": 0.17, "r²SCAN+rVV10": 0.25, "optB88-vdW": 0.15, "RPBE": 0.04, "range": "0.21 eV, 138% of their mean size (0.10 eV without RPBE)"}, "reaction_energy_eV": {"rev-vdW-DF2": -1.16, "r²SCAN+rVV10": -1.26, "optB88-vdW": -1.19, "RPBE": -1.38, "range": "0.22 eV, 18% of their mean size (0.10 eV without RPBE)", "signs": "agree"}, "rates": {"about": "By transition-state theory, at kT/h over the highest in free energy of the top and the two sides, with no tunnelling, diffusion or count of equivalent paths. Where two fragments meet, a constant is per site, and is to be multiplied by both coverages. The adsorbate's atoms vibrate harmonically on a rigid slab, with imaginary modes and those under 50 cm⁻¹ raised to that, which understates the entropy of what is loosely bound.", "°C": [200, 300, 400], "forward": {"rev-vdW-DF2_zero_point_change_to_the_top_eV": -0.02, "rev-vdW-DF2_prefactor_over_the_top_at_300_°C_per_s": "9.0e+12", "log10_rate_constant_per_s": {"rev-vdW-DF2": [11.3, 11.6, 11.9], "r²SCAN+rVV10": [10.5, 11.0, 11.3], "optB88-vdW": [11.6, 11.9, 12.1], "RPBE": [12.7, 12.7, 12.8], "range": [2.2, 1.7, 1.5], "range_without_RPBE": [1.1, 0.9, 0.8]}}, "backward": {"rev-vdW-DF2_zero_point_change_to_the_top_eV": -0.03, "rev-vdW-DF2_prefactor_over_the_top_at_300_°C_per_s": "5.0e+11", "log10_rate_constant_per_s": {"rev-vdW-DF2": [-2.1, 0.3, 2.0], "r²SCAN+rVV10": [-4.0, -1.3, 0.7], "optB88-vdW": [-2.2, 0.2, 1.9], "RPBE": [-3.1, -0.5, 1.3], "range": [1.9, 1.6, 1.3], "range_without_RPBE": [1.9, 1.6, 1.3]}}}, "in_rev-vdW-DF2": {"apart": {"CH3C(N)(O)N*": "C to 1 Cu; N to 3 Cu (×2); O to 2 Cu", "CH3C(O)N*": "N to 3 Cu; O to 1 Cu", "N*": "N to 3 Cu"}, "along_the_path": {"before": {"eV_against_the_top_on_the_structures_mesh": -0.06, "parting_C5–N7_Å": 1.54, "bonded": "N to 3 Cu (×2); O to 1 Cu"}, "top": {"eV_against_the_top_on_the_structures_mesh": 0.0, "parting_C5–N7_Å": 1.78, "bonded": "N to 3 Cu (×2); O to 1 Cu"}, "after": {"eV_against_the_top_on_the_structures_mesh": -1.0, "parting_C5–N7_Å": 3.29, "bonded": "N to 3 Cu (×2); O to 1 Cu"}}, "at_the_top": {"bonds_to_the_slab_Å": {"N6–Cu(s)": [1.92, 1.92, 1.96], "N7–Cu(s)": [1.9, 1.91, 1.92], "O8–Cu(s)": [1.98]}, "own_bonds_Å": {"C1–H2": 1.1, "C1–H3": 1.1, "C1–H4": 1.1, "C1–C5": 1.51, "C5–N6": 1.47, "C5–N7": 1.78, "C5–O8": 1.31}, "bader_charge_e": -1.75, "bader_charges_e": {"C1": 0.05, "H2": 0.01, "H3": 0.02, "H4": 0.03, "C5": 1.13, "N6": -1.0, "N7": -0.89, "O8": -1.09}, "work_function_eV": {"clean": 5.02, "with_it": 5.18}, "d_band_centre_of_the_bonded_atoms_when_clean_eV": -2.44, "largest_move_of_a_slab_atom_Å": 0.32, "wavenumbers_cm-1": "351i 147 160 190 225 255 293 383 464 472 520 575 608 787 926 994 1074 1231 1337 1419 1421 2957 3031 3054", "structure_Å": "C1 0.00 0.00 3.38; H2 -1.09 0.02 3.26; H3 0.28 -0.88 3.98; H4 0.33 0.91 3.90; C5 0.70 -0.09 2.05; N6 0.20 -1.16 1.18; N7 0.11 1.32 1.13; O8 2.01 0.03 2.06; Cu(s) -1.25 -2.14 0.31; Cu(s) 1.36 -2.20 0.06; Cu(s) -0.10 0.05 -0.29; Cu(s) -1.27 2.28 0.22; Cu(s) 1.36 2.32 0.10; Cu(s) 2.68 0.06 0.20"}}, "run_times": ["a search for a fragment's poses with the learned potential PET-MAD (72 atoms): 544 s on 16 vCPUs (AMD EPYC).", "a search for a step's saddles with the learned potential PET-MAD (72 atoms): 1,088 s on 16 vCPUs (Intel Xeon).", "rev-vdW-DF2 search for a saddle and its ends in our DFT code, with the learned potential PET-MAD choosing the steps, 2 runs (72 atoms): 371 to 2,012 s each on 16 vCPUs (AMD EPYC, Intel Xeon).", "rev-vdW-DF2 relaxation of a slab in our DFT code (64 atoms): 33 s on 16 vCPUs (AMD EPYC).", "rev-vdW-DF2 single point on a slab in our DFT code, with a search for lower electronic states, 3 runs (64 to 72 atoms): 61 to 738 s each on 16 vCPUs (AMD EPYC, Intel Xeon).", "r²SCAN+rVV10 single point on a slab in our DFT code, with a search for lower electronic states, 2 runs (64 to 72 atoms): 156 to 293 s each on 16 vCPUs (AMD EPYC, Intel Xeon).", "optB88-vdW single point on a slab in our DFT code, with a search for lower electronic states, 2 runs (64 to 72 atoms): 51 to 103 s each on 16 vCPUs (AMD EPYC, Intel Xeon).", "RPBE single point on a slab in our DFT code, with a search for lower electronic states, 2 runs (64 to 72 atoms): 42 to 105 s each on 16 vCPUs (AMD EPYC, Intel Xeon).", "searches for saddles and their ends with a learned potential, and not DFT (72 atoms): 27 s on one shared H100.", "rev-vdW-DF2 force constants of an adsorbate by finite differences in our DFT code, 2 runs (72 atoms): 471 to 836 s each on 16 vCPUs (AMD EPYC, Intel Xeon)."]}